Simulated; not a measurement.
{"formula": "AuSe6Br2", "space_group": "P-1", "property": "refractive index and optical absorption", "method": {"name": "r²SCAN+rVV10 by independent particles, moved to HSE06's gap, without excitons, local fields, phonons or spin–orbit coupling", "program": "dft", "known_error": "We have no test on magnets, and in our tests on 54 other crystals with direct gaps over 1.2 eV, it missed the refractive index measured below the gap by 3% on average."}, "notes": ["The onsets share the error of HSE06's gap. We have no test on such magnets, and in our tests on 44 magnetic insulators of 3d metals HSE06 missed the measured gap by 0.7 eV on average.", "The remaining notes are on the crystal's structure and ground state.", "A non-collinear magnetic order, of which none was calculated, may be lower.", "r²SCAN+rVV10 can choose the wrong magnetic order, or give one to a crystal that really has none."], "caution": "Some of these results are doubtful; see the notes after them.", "values": {"refractive_index_at_long_wavelengths": 3.33, "electronic_permittivity": 11.1, "refractive_index_at_589_nm": 2.93, "refractive_index_at_589_nm_by_polarisation": {"at 26° from a": 2.49, "at 28° from c": 2.98, "at 40° from b": 3.29}, "birefringence_at_long_wavelengths": 1.442, "birefringence_at_589_nm": 0.801, "abbe_number": null, "onset_of_direct_absorption_at_1_per_μm_eV": 1.04, "onset_above_band_gap_eV": 0.17, "onset_of_direct_absorption_at_10_per_μm_eV": 1.04, "direct_absorption_at_589_nm_per_μm": 13, "efficiency_of_an_ideal_solar_cell_0.5_μm_thick_by_direct_absorption_percent": 20.5}, "structure": {"cell": {"a": 4.299, "b": 7.752, "c": 8.038, "alpha": 66.51, "beta": 87.55, "gamma": 83.39}, "sites": [["Au", "1a", 0, 0, 0], ["Se", "2i", 0.0752, 0.516, 0.7634], ["Se", "2i", 0.1637, 0.7223, 0.2888], ["Se", "2i", 0.1562, 0.2231, 0.4809], ["Br", "2i", 0.429, 0.8392, 0.8493]], "relaxed_in": "r²SCAN+rVV10", "starting_structure": "a calculated one, made by putting other elements into a structure from the Materials Project or the Crystallography Open Database and relaxing it with the learned potential PET-OMat"}, "ground_state": {"method": "r²SCAN+rVV10", "program": "dft", "energy_above_hull_meV_per_atom": 27, "magnetic_order": "antiferromagnetic"}, "notes_on_the_results": {"notes": ["Every transition is moved up by 0.60 eV, which makes the least direct gap 1.04 eV, as in HSE06. The band gap in HSE06 is 0.87 eV, and without phonons nothing is absorbed between the two.", "The transition across r²SCAN+rVV10's least direct gap is weak: its Kane energy 2|p|²/m is 0.47 eV, as a mean over polarisations. The first transition at that point whose mean Kane energy is 1 eV or more lies 2.41 eV higher. But absorption is strong just above that gap, so the transition across the least direct gap doesn't describe the edge.", "Up to 8 eV, the mean ε₂, smoothed by 0.1 eV, has peaks of 17 at 1.1 eV, 4.4 at 1.9 eV and 10 at 4.1 eV.", "Light of 589 nm lies above the direct gap, so the index there is the real part of a complex one, which we haven't tested and which can change fast with the wavelength. The mean index doesn't rise from 656 nm to 486, where it is 3.11 and 3.05, so it has no Abbe number.", "Sunlight (AM1.5G) offers 52.1 mA/cm² above the band gap of 0.87 eV, of which a film 500 nm thick on a mirror, with no reflection at its front, absorbs 38.6 by direct transitions. With only the radiative loss of a perfect absorber with that gap, a film's efficiency would be 20.5%. That is as uncertain as the absorption near the edge.", "The shift exceeds the gap that it corrects, so the strength of the absorption near the edge is uncertain. Where that absorption is strong, the index is uncertain too, even at long wavelengths. In a magnet one shift for all transitions is crude, and those within an ion's own shell, which colour many such crystals, are missing. Local fields would lower the index and the absorption most for light polarised perpendicular to its chains. If p, d or f levels of Au form a band edge, spin–orbit coupling mixes them, which can brighten a weak or forbidden transition, though not one that parity forbids.", "The remaining notes are on the crystal's structure and ground state.", "In r²SCAN+rVV10, a gap as narrow as this crystal's is often half the real one, or less."]}, "run_times": {"this_property": ["HSE06 single point with band energies (18 atoms, 20 k-points, bands at 12 k-points, spin-polarised): 50 s on 32 vCPUs (AMD EPYC).", "r²SCAN+rVV10 single point with independent-particle optics (18 atoms, 180 k-points, 90-point k-mesh for the optics, 217 bands, k·p interpolation between the k-points, spin-polarised): 3.8 min on 16 vCPUs (AMD EPYC).", "r²SCAN+rVV10 single point with independent-particle optics (18 atoms, 180 k-points, 1 k-point for the optics, 24 empty bands, spin-polarised): 1.9 min on 16 vCPUs (AMD EPYC).", "Together these used 2.0 vCPU-hours."]}}